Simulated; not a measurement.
{"formula": "KH2S4", "space_group": "P1", "property": "effective masses", "method": {"name": "r²SCAN+rVV10 without spin–orbit coupling or phonons, as the bare bands' conductivity masses, averaged over each edge's carriers at 300 K", "program": "The DFT code and BoltzTraP2 26.3.1", "known_error": "In our tests against HSE06 with spin–orbit coupling, r²SCAN's mean masses were 8% off for the electrons of 12 semiconductors and 13% off for the holes of nine, which were mostly too light."}, "notes": ["A carrier's mass is the harmonic mean over directions.", "The distance to the next band is the least at one k-point, among the states within 0.1 eV of the edge.", "Values are capped at 50 mₑ. A heavier mass is only rough, and the interpolation's noise can make it far too light.", "Coordinates of k are in the reciprocal axes of the conventional cell.", "The remaining notes are on the crystal's structure and ground state.", "The gap in r²SCAN+rVV10 is typically 20 to 30% too narrow, by our tests."], "caution": "The crystal's structure or ground state is in some doubt; see the notes after the results.", "structure": {"cell": {"a": 4.619, "b": 7.217, "c": 10.381, "alpha": 60.47, "beta": 81.1, "gamma": 79.53}, "sites": [["K", "1a", 0, 0, 0], ["K", "1a", 0.4943, -0.0202, 0.5062], ["H", "1a", 0.0388, 0.2422, 0.6646], ["H", "1a", 0.5692, 0.7487, 0.3466], ["H", "1a", 0.8484, 0.4459, 0.1634], ["H", "1a", 0.8235, 0.6248, 0.8266], ["S", "1a", 0.3717, 0.335, 0.1211], ["S", "1a", 0.3677, 0.4498, 0.8951], ["S", "1a", 0.5613, 0.5258, 0.1755], ["S", "1a", 0.3032, 0.3226, 0.6261], ["S", "1a", 0.8579, 0.659, 0.3679], ["S", "1a", 0.564, 0.0577, 0.7764], ["S", "1a", 1.058, -0.0706, 0.3105], ["S", "1a", 1.0563, 0.7274, 0.8096]], "relaxed_in": "r²SCAN+rVV10", "starting_structure": "a calculated one from the Alexandria database"}, "values": {"electron_mass_mₑ": 2.3, "electron_masses_by_direction_mₑ": {"at 2° from [110]": 0.82, "at 32° from [1−10]": 19, "at 18° from the normal to the ab plane": "over 50"}, "electron_density_of_states_mass_mₑ": 7.8, "effective_density_of_conduction_states_at_300_K_per_cm3": 5.4e+20, "conduction_bottom_at": "zone-boundary point k = (0.5, 0.5, 0)", "distance_to_the_next_conduction_band_eV": 0.09, "hole_mass_mₑ": 2.8, "hole_masses_by_direction_mₑ": {"at 11° from [110]": 1.2, "at 14° from [1−10]": 4.9, "normal to the ab plane": 22}, "hole_density_of_states_mass_mₑ": 3.7, "effective_density_of_valence_states_at_300_K_per_cm3": 1.8e+20, "valence_top_at": "zone-boundary point k = (0, 0.5, 0)", "distance_to_the_next_valence_band_eV": 0.09}, "ground_state": {"method": "r²SCAN+rVV10", "program": "dft", "energy_above_hull_meV_per_atom": 81, "magnetic_order": "none"}, "notes_on_the_results": {"notes": ["Electrons, whose edge lies at the zone-boundary point k = (0.5, 0.5, 0): 0.82 mₑ at 2° from [110], 19.1 at 32° from [1−10] and 53 at 18° from the normal to the ab plane, with a harmonic mean of 2.32. Their density-of-states mass, with all bands and valleys, is 7.76 mₑ. At the edge's own wavevector, the next band lies 0.53 eV higher. Among the states within 0.1 eV of the edge, that vertical distance falls to about 0.09 eV.", "The remaining notes are on the crystal's structure and ground state.", "The crystal's relaxation moved far from the starting structure.", "The crystal's strongest bonds, judged by their lengths, formed layers before its relaxation, and now form a three-dimensional network.", "Started from a learned potential's guess instead, DFT relaxes the crystal into another form, with space group P1 and 21.86 Å³ per atom, which is 3 meV per atom lower."]}, "run_times": {"this_property": ["r²SCAN+rVV10 single point with band energies, 5 runs (14 atoms, 36 k-points): from 13 s (bands at 98 k-points) to 26 s (bands at 320 k-points) on 16 vCPUs (Intel Xeon), summing to 96 s.", "r²SCAN+rVV10 single point with band energies (14 atoms, 36 k-points, bands at 1 k-point): 26 s on 4 vCPUs (Intel Xeon).", "BoltzTraP2, band interpolation and Boltzmann transport (14 atoms, 5 bands, 626 irreducible k-points): 10 s on 4 vCPUs (AMD EPYC).", "Together these used 28 vCPU-minutes."]}}